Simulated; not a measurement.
{"formula": "CdAlSbS", "space_group": "R3m", "property": "a calculation that gave no result", "of": {"calculation": "a switching path"}, "method": {"name": "a switching path, for the crystal as relaxed in r²SCAN+rVV10", "program": "The DFT code for the ground state"}, "notes": ["The remaining notes are on the crystal's structure and ground state.", "Without spin–orbit coupling, a narrow gap in r²SCAN+rVV10 of a compound of Sb, Te, Hg or Tl can be too wide as well as too narrow.", "With spin–orbit coupling a gap in r²SCAN+rVV10 is usually too narrow, so it needn't be nearer the real one than the gap without."], "structure": {"cell": {"a": 4.267, "c": 20.548}, "sites": [["Cd", "3a", 0, 0, 0], ["Al", "3a", 0, 0, 0.4883], ["Sb", "3a", 0, 0, 0.8657], ["S", "3a", 0, 0, 0.3769]], "relaxed_in": "r²SCAN+rVV10", "starting_structure": "a calculated one, made by putting other elements into a structure from the Materials Project or the Crystallography Open Database and relaxing it with the learned potential PET-OMat"}, "ground_state": {"method": "r²SCAN+rVV10", "program": "dft", "energy_above_hull_meV_per_atom": 36, "magnetic_order": "none"}, "notes_on_the_results": {"notes": ["The polarisation would be the change from a reference, a non-polar structure halfway to the reversed crystal, and each one that DFT was given couldn't be relaxed, or changed too far as it relaxed. The search found only far references, which take a large shear, or a shift of over 1.2 Å for some atom or 0.56 Å as a root mean square. A real crystal may well not switch by so long a route."]}, "run_times": {"this_calculation": ["r²SCAN+rVV10 relaxation (4 atoms, 196 k-points, 13 steps): 23 s on 4 vCPUs (AMD EPYC).", "r²SCAN+rVV10 relaxation, 2 runs (4 atoms): 13 s (500 k-points, 5 steps) and 21 s (2,304 k-points, 4 steps) on 16 vCPUs (AMD EPYC).", "Together these used 11 vCPU-minutes."]}}